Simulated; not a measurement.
{"formula": "Nb2NiSi2", "space_group": "Immm", "property": "Bader charges", "method": {"name": "r²SCAN, with Bader's analysis of the density", "program": "our DFT code", "known_error": "In our tests on over 100 crystals, our DFT code's and VASP's mean charges of an element differed by 0.01 e in the median, and by about 0.3 e at most, in perchlorates, where our DFT code's match a calculation with all the electrons."}, "notes": ["A Bader charge is not an oxidation state: in a salt it's usually smaller, and in an alloy it also counts how the atoms share the space.", "Our own script averages the atoms' charges, and gives any maximum of the density on a bond between two like atoms of a non-metal or metalloid to those atoms.", "Electrons between the atoms, as in an electride, count as an atom's unless the density has a maximum there."], "structure": {"cell": {"a": 3.626, "b": 5.039, "c": 7.734}, "sites": [["Nb", "4i", 0, 0, 0.2998], ["Ni", "2b", 0, 0.5, 0.5], ["Si", "4g", 0, 0.2641, 0]], "relaxed_in": "r²SCAN", "starting_structure": "a calculated one from the Alexandria database"}, "values": {"mean_charges_e": {"Nb": 1.05, "Ni": -0.81, "Si": -0.64}, "mean_basin_volumes_Å3": {"Nb": 14.3, "Ni": 13.3, "Si": 14.4}}, "ground_state": {"method": "r²SCAN", "program": "our DFT code", "energy_above_hull_meV_per_atom": 0, "magnetic_order": "none"}, "run_times": {"this_property": ["Our DFT code, r²SCAN single point with Bader charges (5 atoms, 1,536 k-points): 23 s on 4 vCPUs (AMD EPYC)."]}}